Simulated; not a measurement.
{"formula": "KAgMgF4", "space_group": "I4mm", "property": "relaxed structure and formation energy", "method": {"name": "r²SCAN", "program": "dft", "known_error": "On oxides and halides in our tests, it missed measured formation enthalpies by 0.07 eV per atom and volumes by 1% on average. Its competing phases and elements may have used any of our builds. Put on one zero, their energies agreed within 0.13 meV per atom in nine of ten, but about one magnetic run in fifty ended in another state."}, "notes": ["A learned potential took the relaxation's first steps, and DFT finished it. No distortion of lower symmetry was looked for, except any that an order of spins or orbitals brings, so the crystal may be unstable against one.", "The hull is built from a list of measured and predicted phases of these elements, in the same method. Most of those were relaxed by a learned potential and then loosely by DFT, which in a few left the potential's cell as it was.", "In our tests the cohesive energies of 22 transition metals missed by 0.4 eV per atom on average, and a compound carries its elements' errors in proportion.", "A label such as F1 counts that element's sites, in the structure's order.", "The formation energy is relative to bcc K, fcc Ag, hcp Mg and F₂ molecules.", "Our list of phases has no other structure of this formula, so none was compared.", "r²SCAN puts Cu's and Ag's filled d levels too high, so such a compound's gap is typically 1 to 2 eV too narrow, and can close."], "values": {"formation_energy_eV_per_atom": -2.828, "energy_above_hull_meV_per_atom": 58, "cohesive_energy_eV_per_atom": 4.11, "band_gap_eV": 3.14, "gap_is_direct": false, "least_direct_gap_eV": 3.65, "density_g_per_cm3": 4.24, "volume_Å3_per_atom": 13.83, "magnetic_order": "none", "dimensions_of_bonding": 3, "is_polar": true, "nearest_neighbours_Å": {"Mg–F": 1.95, "Ag–F": 2.41, "K–F": 2.47}, "neighbours": {"K": "9 F (1 at 2.47, 4 at 2.74 and 4 at 2.76 Å)", "Ag": "9 F (1 at 2.41, 4 at 2.72 and 4 at 2.76 Å)", "Mg": "6 F (5 at 1.95 and 1 at 2.04 Å) [MgF₆ octahedron]", "F1": "1 Mg at 2.04 Å, 1 Ag at 2.41 Å and 4 K at 2.76 Å", "F2": "1 Mg at 1.95 Å, 1 K at 2.47 Å and 4 Ag at 2.76 Å", "F3": "2 Mg at 1.95 Å (180° apart), 2 Ag at 2.72 Å and 2 K at 2.74 Å"}, "shortest_distances_of_other_pairs_Å": {"Ag–Mg": 3.35, "K–Mg": 3.36, "K–Ag": 3.75, "K–K": 3.9, "Ag–Ag": 3.9, "Mg–Mg": 3.9}, "lowest_mixture_of_other_formulas": [{"formula": "KMgF3", "space_group": "Pm-3m", "share_of_atoms": 0.714, "formation_energy_eV_per_atom": -3.577, "structure_is_from": "the Materials Project"}, {"formula": "AgF", "space_group": "P6_3/mmc", "share_of_atoms": 0.286, "formation_energy_eV_per_atom": -1.159, "structure_is_from": "our own calculations"}], "energy_above_that_mixture_meV_per_atom": 58}, "structure": {"cell": {"a": 3.905, "c": 12.703}, "sites": [["K", "2a", 0, 0, 0], ["Ag", "2a", 0, 0, 0.3003], ["Mg", "2a", 0, 0, 0.6513], ["F", "2a", 0, 0, 0.4904], ["F", "2a", 0, 0, 0.8052], ["F", "4b", 0, 0.5, 0.151]], "relaxed_in": "r²SCAN", "before_relaxation": {"source": "a calculated one from the Alexandria database", "space_group": "I4mm", "cell": {"a": 3.979, "c": 12.941}, "sites": [["K", "2a", 0, 0, 0], ["Ag", "2a", 0, 0, 0.3023], ["Mg", "2a", 0, 0, 0.6522], ["F", "2a", 0, 0, 0.4913], ["F", "2a", 0, 0, 0.8057], ["F", "4b", 0, 0.5, 0.1509]]}}, "notes_on_the_results": {"notes": ["Through its 9 F, Ag shares faces with 4 Ag and 4 Mg, and corners with 4 Ag and 1 Mg. Through its 6 F, Mg shares faces with 4 Ag, and corners with 1 Ag and 4 Mg (Mg–F–Mg 180°). That count leaves out K.", "The AgF in the mixture lies 20 meV per atom below a measured form, which is in space group Fm-3m (COD 9008598).", "No moments survive from a start with parallel spins.", "The band gap is indirect, from the zone-boundary point k = (0.5, 0, 0.5) to Γ. The least direct gap lies at Γ. Here k is in the reciprocal axes of the conventional cell."]}, "run_times": {"relaxation_and_ground_state": ["The learned potential PET-MAD, first guess at the structure, which DFT may not use (7 atoms): 13 s on 4 vCPUs (AMD EPYC).", "r²SCAN single point, 2 runs (7 atoms): 12 s (100 k-points, spin-polarised) and 12 s (400 k-points) on 4 vCPUs (Intel Xeon).", "r²SCAN relaxation (7 atoms, 100 k-points, 4 steps): 10 s on 4 vCPUs (Intel Xeon).", "r²SCAN single point with band energies, 2 runs (7 atoms, 100 k-points): 8 s (bands at 9 k-points) and 13 s (bands at 61 k-points) on 4 vCPUs (Intel Xeon).", "Together these used 4.5 vCPU-minutes."]}}